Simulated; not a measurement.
{"formula": "CuNiF4", "space_group": "Pc", "property": "magnetic ground state among collinear orders", "method": {"name": "r²SCAN+U (U = 3 eV on Cu and 2.4 eV on Ni)", "program": "dft", "known_error": "On oxides and halides with a U in our tests, it told rightly whether a magnet has a net moment or is an antiferromagnet in 158 of 184, missed measured ordered moments by 0.3 μB on average, and gave an order to 10 of 11 that really have none. Its competing phases and elements may have used any of our builds. Put on one zero, their energies agreed within 0.13 meV per atom in nine of ten, but about one magnetic run in fifty ended in another state."}, "notes": ["The moments are spins alone, and a site's is that within a sphere whose radius is about 0.4 of its atom's shortest bond.", "A label such as F4 counts that element's sites, in the structure's order.", "In our tests on five chlorides and bromides, the gap in r²SCAN with a U was up to 1.5 eV too narrow. We have tested no fluoride, whose gap may be several eV too narrow.", "Where Cu is beyond divalent, the gap and the moments can be false: r²SCAN with a U gave both to LaCuO₃, whose films are paramagnetic metals (Wang et al., arXiv:2504.07369, 2025).", "With a U, an order of the d orbitals can distort a crystal far more than it really does."], "caution": "Some of these results are doubtful; see the notes after them.", "structure": {"cell": {"a": 5.149, "b": 4.557, "c": 5.684, "beta": 93.23}, "sites": [["Cu", "2a", 0, 0.2504, 0], ["Ni", "2a", 0.4966, 0.2475, 0.7056], ["F", "2a", 0.1726, 0.0078, 0.712], ["F", "2a", 0.3313, 0.4812, 0.9618], ["F", "2a", 0.6667, 0.0101, 0.973], ["F", "2a", 0.8268, 0.4779, 0.7596]], "relaxed_in": "r²SCAN+U (U = 3 eV on Cu and 2.4 eV on Ni)", "starting_structure": "a calculated one from the Alexandria database"}, "values": {"magnetic_order": "antiferromagnetic", "kind_of_order_is_decided_in_this_method": true, "net_moment_μB_per_formula_unit": 0.0, "site_moments_μB": {"Cu": [0.8, -0.8], "Ni": [1.75, -1.75], "F4": [0.07, -0.07], "F2": [0.03, -0.03]}, "list_of_orders": [{"order": "the ground state's order (spins opposed in none of the Cu–Ni pairs at 3.01 Å, all at 3.57 Å and all at 3.69 Å)", "energy_meV_per_magnetic_atom": -13.3}, {"order": "spins opposed in all of the Cu–Ni pairs at 3.01 Å, all at 3.57 Å and none at 3.69 Å", "energy_meV_per_magnetic_atom": -11.1}, {"order": "spins opposed in none of the Cu–Ni pairs at 3.01 Å, half at 3.57 Å and half at 3.69 Å", "energy_meV_per_magnetic_atom": -9.6}, {"order": "spins opposed in half of the Cu–Ni pairs at 3.01 Å, half at 3.57 Å and half at 3.69 Å", "energy_meV_per_magnetic_atom": -9.1}, {"order": "Cu opposed to Ni (spins opposed in all of the Cu–Ni pairs at 3.01 Å, all at 3.57 Å and all at 3.69 Å)", "energy_meV_per_magnetic_atom": -9.0}, {"order": "parallel spins", "energy_meV_per_magnetic_atom": 0}]}, "ground_state": {"method": "r²SCAN+U", "program": "dft", "energy_above_hull_meV_per_atom": 17}, "notes_on_the_results": {"notes": ["By their coarse meshes of k-points, the list's energies can be several meV off.", "The crystal's relaxation began in space group Pnc2 with 12 atoms in the primitive cell, and didn't keep that symmetry.", "Another structure of this formula, one built by analogy with a form of LiCoF₄, in space group P2_1/c, lies 16 meV per atom below the crystal.", "Spins are parallel out to 3.13 Å, and opposed in all of the Cu–Ni pairs at 3.57 Å and in all of the Ni–Ni pairs at 3.63 Å. The spins form alternating (010) layers, 2.3 Å apart.", "This is the lowest state found from 20 collinear starts. The list's distances and energies, per Cu or Ni atom, are from rougher runs with fewer k-points, on the structure relaxed from parallel spins. With the two compared states relaxed and with the full k-points, this state lies 13.9 meV per Cu or Ni atom below parallel spins. The list leaves out further states, from −8.9 up.", "The electrons with a U may settle in several states, and this is the lowest that a search found in this cell. The orbitals with a U have less symmetry than the starting structure, and the atoms were free to follow. A run that starts from free atoms' orbitals, with high parallel spins, ends instead in another insulating state. That lies 4 meV per atom above the lowest state that a search of the orbitals finds, with both on a starting guess that a learned potential had relaxed and DFT hadn't."]}}